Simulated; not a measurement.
{"material": "amorphous SiO₂/largely crystalline HfO₂ with an oxide layer of 75% Be and 25% Sr", "family": "dipole layers between amorphous silica and largely crystalline hafnia", "design": {"dopant": "Be", "codopant": "Sr", "share": 25}, "added_cations_1e14_per_cm2": {"Be": 5.44, "Sr": 1.81}, "method": "Learned potentials made this structure. NEP89 quenched the two films, and PET-MAD relaxed them, and then, with every mass set to 25 u, melted the middle of the stack at 5000 K, held it at 3200 K for 4.5 ps, cooled it to 1400 K in 9 ps and then to 100 K, and relaxed it. r²SCAN at 500 eV (PAW, Γ point, dipole correction) then relaxed it for up to 12 steps, towards 0.12 eV/Å. Atoms tagged 0 stayed where the potentials put them, and those tagged 2 moved as one body. The undoped stacks' and crystalline oxides' values were calculated beforehand in the DFT code, with the same PAW files. A threshold shift is the vacuum step of a blank, which is the same stack with a layer of HfO₂, less this stack's.", "check_against_measurements": "This method missed its check: for six elements, differences between mean shifts were 0.32 V off, where 0.25 was allowed and predicting no change gives 0.44. That supports a large change's direction, and not its size. The other quantities are unchecked. No measured shift was compared for Be. Measured with Sr alone, in other stacks: the most negative of five caps of unknown dose (Kirsch et al., Applied Physics Letters, 2008), whose shifts were 0.25 to 0.6 V in size (Sivasubramani et al., VLSI Symposium 2007).", "limits": "There is no silicon channel, gate metal or fixed charge, and the layer was put at the interface by hand. The potentials have no explicit long-range electrostatics. PET-MAD's energies favour large dipoles more than r²SCAN's do, so it probably exaggerates differences between layers. The slab's free faces can set its gap. The melt's height is fixed by an assumed volume for each oxide, which the added thickness mostly repeats.", "note": "This is one small glass. Its step scatters from glass to glass by 0.6 to 1.2 V, depending on the layer, so only the mean of many is a prediction. A state's shares are as the DFT code divides it among the atoms, and another division would give other shares.", "zero_of_the_shifts": "The blank only adds HfO₂ to HfO₂, which should shift nothing, yet its vacuum step lies 0.26 ± 0.05 V from that of the stack with no layer, for an unknown cause. So the zero of these shifts is unsure by about that much, and those from the blank were mostly more negative than the measured ones.", "threshold_shift_of_all_cells_V": {"mean": -0.321, "standard_error": 0.072, "cells": 128, "mean_from_the_stack_with_no_layer": -0.056}, "r2SCAN": {"vacuum_step_hafnia_less_silica_eV": -1.49, "slab_gap_eV": 4.169, "highest_filled_state_shares": {"O": 0.94, "Si": 0.0, "Hf": 0.05, "Sr": 0.0, "Be": 0.01}, "lowest_empty_state_shares": {"O": 0.4, "Si": 0.0, "Hf": 0.6, "Sr": 0.0, "Be": 0.0}, "threshold_shift_V": -0.406, "largest_force_left_eV_per_angstrom": 0.072, "dopants": {"Be": {"effective_coordination_number": 3.28, "oxygen_bond_angstrom": 1.573, "share_of_its_oxygens_on_Si": 0.5, "share_of_its_oxygens_on_Hf": 0.56}, "Sr": {"effective_coordination_number": 6.19, "oxygen_bond_angstrom": 2.614, "share_of_its_oxygens_on_Si": 0.71, "share_of_its_oxygens_on_Hf": 0.5}}, "Si_O_Si_bridges": 40, "oxygens_on_one_Si": 16, "O_O_bonds": 0}, "structure_from_the_learned_potentials": {"cell_angstrom": [10.5, 10.5, 28.0], "elements": "O O O O Si Si O Si Si Si Si O O Si O O O O Si O O O Si O O O Si Si O Si Si Si Si O O O O Si O O O Si O Si O O O O Si O O O O O O Si Si O Si O O O O O Si O O O O Si O O Hf O O O O O O O O O O O O O O Hf O Hf O Hf O O Hf O O O O O Hf Hf O Hf O O O O O Hf O Hf Hf Hf O Hf O Hf O Hf O O O O O O Hf Hf Hf O Hf O O O Hf Hf Hf O O O O Hf Hf O Sr O Be Be O O O O Be O Be Be Sr Be O O", "tags": "1110011010111111010010010010010001010111011110111000001101001110101001011121111211222112221122121211212122222221122212121212111222121121211211121111111111111111", "positions_angstrom": [[3.035, 4.988, 11.649], [2.606, 7.278, 13.043], [0.709, 5.849, 11.769], [1.158, 9.436, 7.332], [10.282, 9.322, 8.139], [6.198, 6.199, 12.749], [1.742, 2.645, 15.265], [3.871, 9.848, 6.647], [0.028, 4.479, 11.194], [7.702, 5.45, 6.598], [3.23, 0.569, 9.311], [5.54, 8.981, 10.646], [3.466, 7.146, 10.195], [10.107, 8.754, 14.358], [4.885, 9.977, 13.015], [9.129, 4.644, 12.111], [6.388, 6.367, 6.399], [0.725, 0.536, 11.693], [8.786, 3.986, 8.991], [4.925, 8.612, 6.476], [10.109, 4.608, 9.631], [4.45, 1.598, 8.968], [5.206, 7.167, 7.16], [8.644, 0.121, 11.121], [5.641, 7.363, 8.724], [8.546, 9.056, 5.558], [5.093, 3.538, 15.809], [4.771, 2.083, 7.455], [7.656, 3.997, 5.864], [3.199, 5.521, 10.14], [1.164, 9.407, 5.72], [3.706, 4.853, 8.055], [9.131, 0.048, 5.962], [4.553, 4.872, 9.448], [3.899, 6.18, 7.119], [7.77, 3.561, 10.216], [9.299, 10.493, 7.591], [7.748, 3.771, 11.814], [6.165, 0.967, 11.235], [5.081, 6.637, 13.813], [9.624, 7.906, 7.678], [10.1, 9.945, 11.288], [1.744, 5.015, 14.04], [7.558, 0.852, 12.066], [3.592, 0.098, 10.866], [0.422, 7.996, 5.312], [1.829, 1.307, 9.443], [5.761, 6.502, 11.232], [5.086, 7.509, 10.2], [3.931, 3.467, 7.223], [6.352, 2.299, 7.323], [4.395, 0.877, 6.412], [0.125, 0.099, 5.255], [2.744, 9.601, 5.462], [1.017, 9.398, 14.925], [2.451, 4.112, 15.177], [9.46, 7.758, 6.042], [10.134, 9.019, 12.686], [7.792, 2.586, 6.669], [8.871, 6.288, 5.822], [6.591, 4.552, 12.626], [8.063, 2.338, 12.48], [5.451, 7.361, 16.872], [8.246, 1.367, 5.679], [5.087, 10.286, 11.442], [8.867, 2.793, 7.88], [0.755, 3.094, 11.394], [2.251, 5.004, 8.754], [7.91, 5.144, 8.204], [2.067, 5.825, 12.674], [3.472, 9.816, 8.234], [10.419, 9.308, 9.797], [2.173, 2.114, 17.233], [3.627, 8.473, 15.16], [1.484, 9.395, 22.742], [7.498, 5.617, 15.448], [10.149, 7.161, 14.607], [9.159, 3.868, 14.776], [5.622, 5.889, 18.991], [6.726, 5.896, 22.745], [3.186, 9.37, 19.104], [6.605, 2.948, 15.582], [1.798, 7.644, 20.925], [9.541, 9.399, 22.692], [9.538, 5.904, 22.7], [8.67, 0.898, 16.982], [8.192, 4.093, 17.295], [5.579, 0.647, 22.314], [4.328, 4.154, 20.732], [8.17, 5.9, 21.223], [5.677, 9.149, 18.679], [4.321, 7.572, 18.606], [4.328, 0.647, 20.727], [7.054, 4.149, 20.929], [6.939, 6.065, 17.429], [7.053, 0.648, 20.929], [3.05, 5.703, 19.061], [4.284, 5.907, 22.69], [8.399, 5.915, 19.101], [3.073, 2.468, 19.075], [5.582, 4.148, 22.317], [4.673, 0.348, 18.614], [7.052, 7.648, 20.932], [4.419, 4.112, 18.643], [1.801, 0.647, 20.925], [9.58, 0.648, 20.739], [9.54, 2.398, 22.694], [6.727, 9.398, 22.745], [1.799, 4.15, 20.92], [2.916, 9.396, 21.209], [4.285, 9.399, 22.682], [9.951, 0.606, 18.523], [2.035, 9.259, 16.746], [0.336, 0.646, 22.32], [9.58, 4.15, 20.74], [5.578, 7.648, 22.318], [4.035, 3.981, 14.669], [0.336, 4.147, 22.321], [0.373, 5.912, 18.225], [0.334, 7.645, 22.323], [0.84, 0.628, 16.991], [1.482, 5.893, 22.743], [8.582, 9.542, 18.97], [1.483, 2.4, 22.736], [8.985, 9.512, 15.231], [5.749, 2.512, 18.96], [7.171, 2.259, 17.631], [2.919, 5.898, 21.212], [8.168, 9.398, 21.221], [4.286, 2.399, 22.681], [9.734, 4.232, 18.661], [6.727, 2.398, 22.741], [6.196, 0.573, 17.219], [3.312, 0.307, 17.042], [8.171, 2.398, 21.22], [9.669, 7.635, 18.643], [2.918, 2.4, 21.207], [8.562, 2.313, 19.136], [2.58, 7.42, 17.376], [9.581, 7.645, 20.739], [0.458, 9.047, 18.127], [8.918, 5.758, 14.044], [7.553, 9.563, 16.745], [4.328, 7.646, 20.729], [9.891, 1.58, 14.753], [7.391, 0.121, 13.456], [3.773, 7.382, 14.07], [7.891, 4.074, 15.643], [4.204, 2.652, 16.837], [2.342, 4.636, 16.735], [0.45, 2.693, 18.295], [7.628, 6.883, 13.039], [2.005, 5.952, 17.784], [5.413, 4.714, 16.885], [5.075, 8.253, 15.674], [1.133, 1.738, 10.752], [2.442, 9.706, 13.01], [6.154, 9.914, 13.942], [6.22, 9.197, 15.285], [8.24, 7.674, 17.212]]}, "structure_after_r2SCAN": {"cell_angstrom": [10.5, 10.5, 28.0], "elements": "O O O O Si Si O Si Si Si Si O O Si O O O O Si O O O Si O O O Si Si O Si Si Si Si O O O O Si O O O Si O Si O O O O Si O O O O O O Si Si O Si O O O O O Si O O O O Si O O Hf O O O O O O O O O O O O O O Hf O Hf O Hf O O Hf O O O O O Hf Hf O Hf O O O O O Hf O Hf Hf Hf O Hf O Hf O Hf O O O O O O Hf Hf Hf O Hf O O O Hf Hf Hf O O O O Hf Hf O Sr O Be Be O O O O Be O Be Be Sr Be O O", "tags": "1110011010111111010010010010010001010111011110111000001101001110101001011121111211222112221122121211212122222221122212121212111222121121211211121111111111111111", "positions_angstrom": [[3.038, 4.775, 11.602], [2.626, 6.968, 13.103], [0.713, 5.623, 11.853], [1.158, 9.436, 7.332], [10.282, 9.322, 8.139], [6.277, 5.96, 12.727], [1.888, 2.151, 15.111], [3.871, 9.848, 6.647], [0.031, 4.3, 11.194], [7.702, 5.45, 6.598], [3.266, 0.534, 9.337], [5.582, 8.822, 10.745], [3.525, 7.042, 10.303], [10.272, 8.336, 14.262], [4.928, 9.855, 13.051], [9.119, 4.438, 12.067], [6.388, 6.367, 6.399], [0.739, 0.356, 11.78], [8.786, 3.986, 8.991], [4.925, 8.612, 6.476], [10.128, 4.537, 9.645], [4.45, 1.598, 8.968], [5.206, 7.167, 7.16], [8.68, -0.176, 11.215], [5.641, 7.363, 8.724], [8.546, 9.056, 5.558], [5.231, 3.054, 15.665], [4.771, 2.083, 7.455], [7.656, 3.997, 5.864], [3.207, 5.436, 10.153], [1.164, 9.407, 5.72], [3.706, 4.853, 8.055], [9.131, 0.048, 5.962], [4.567, 4.837, 9.43], [3.899, 6.18, 7.119], [7.75, 3.481, 10.154], [9.299, 10.493, 7.591], [7.748, 3.565, 11.752], [6.235, 0.795, 11.243], [5.146, 6.371, 13.789], [9.624, 7.906, 7.678], [10.171, 9.725, 11.31], [1.863, 4.603, 14.012], [7.609, 0.647, 12.092], [3.66, 0.011, 10.868], [0.422, 7.996, 5.312], [1.84, 1.201, 9.516], [5.89, 6.338, 11.206], [5.154, 7.369, 10.234], [3.931, 3.467, 7.223], [6.352, 2.299, 7.323], [4.395, 0.877, 6.412], [0.125, 0.099, 5.255], [2.744, 9.601, 5.462], [1.149, 8.978, 14.868], [2.591, 3.624, 15.066], [9.46, 7.758, 6.042], [10.305, 8.68, 12.606], [7.792, 2.586, 6.669], [8.871, 6.288, 5.822], [6.585, 4.305, 12.578], [8.156, 2.139, 12.362], [5.618, 6.906, 16.754], [8.246, 1.367, 5.679], [5.126, 10.157, 11.476], [8.867, 2.793, 7.88], [0.744, 2.918, 11.396], [2.251, 5.004, 8.754], [7.91, 5.144, 8.204], [2.093, 5.526, 12.709], [3.472, 9.816, 8.234], [10.486, 9.238, 9.776], [2.301, 1.613, 17.098], [3.747, 8.112, 15.171], [1.587, 8.849, 22.598], [7.563, 5.128, 15.35], [10.322, 6.744, 14.505], [9.305, 3.478, 14.664], [5.725, 5.367, 18.864], [6.83, 5.351, 22.6], [3.25, 8.843, 18.921], [6.743, 2.47, 15.442], [1.902, 7.099, 20.781], [9.645, 8.854, 22.548], [9.641, 5.358, 22.555], [8.812, 0.402, 16.84], [8.324, 3.578, 17.155], [5.682, 0.101, 22.169], [4.432, 3.608, 20.588], [8.274, 5.355, 21.078], [5.75, 8.638, 18.616], [4.437, 7.048, 18.467], [4.432, 0.102, 20.583], [7.158, 3.603, 20.785], [7.055, 5.566, 17.316], [7.156, 0.103, 20.784], [3.151, 5.164, 18.939], [4.388, 5.361, 22.546], [8.509, 5.392, 18.961], [3.199, 1.929, 18.93], [5.686, 3.603, 22.172], [4.8, -0.147, 18.489], [7.156, 7.103, 20.787], [4.526, 3.592, 18.497], [1.905, 0.101, 20.78], [9.684, 0.103, 20.594], [9.644, 1.853, 22.549], [6.831, 8.853, 22.6], [1.902, 3.605, 20.775], [3.02, 8.851, 21.064], [4.389, 8.854, 22.538], [10.062, 0.082, 18.395], [2.206, 8.768, 16.701], [0.439, 0.101, 22.175], [9.683, 3.605, 20.595], [5.682, 7.102, 22.173], [4.165, 3.512, 14.532], [0.44, 3.602, 22.176], [0.489, 5.38, 18.09], [0.437, 7.1, 22.179], [0.994, 0.11, 16.919], [1.586, 5.348, 22.599], [8.685, 9.013, 18.821], [1.587, 1.855, 22.592], [9.09, 9.053, 15.072], [5.87, 1.999, 18.82], [7.29, 1.746, 17.486], [3.022, 5.353, 21.067], [8.272, 8.853, 21.077], [4.389, 1.854, 22.537], [9.849, 3.706, 18.523], [6.83, 1.852, 22.596], [6.352, 0.038, 17.135], [3.465, -0.16, 16.924], [8.274, 1.852, 21.075], [9.794, 7.104, 18.501], [3.021, 1.854, 21.062], [8.674, 1.783, 18.996], [2.696, 6.867, 17.248], [9.684, 7.1, 20.594], [0.559, 8.524, 18.014], [9.005, 5.394, 14.014], [7.709, 9.055, 16.597], [4.431, 7.101, 20.585], [9.996, 1.169, 14.614], [7.427, 0.003, 13.529], [3.811, 7.049, 14.071], [8.02, 3.605, 15.523], [4.349, 2.148, 16.676], [2.493, 4.087, 16.644], [0.567, 2.194, 18.145], [7.717, 6.586, 13.075], [2.119, 5.422, 17.673], [5.527, 4.225, 16.754], [5.234, 7.793, 15.545], [1.139, 1.556, 10.826], [2.525, 9.436, 12.983], [6.208, 9.698, 13.952], [6.348, 8.772, 15.151], [8.389, 7.154, 17.047]]}, "run_times": ["melt and quench of 2 cells with the learned potential PET-MAD, 64 runs (160 atoms): 2,404 to 5,234 s each on 4 vCPUs (AMD EPYC, Intel Xeon).", "r²SCAN relaxation, 128 runs (160 atoms): 104 to 851 s each on 16 vCPUs (AMD EPYC, Intel Xeon).", "HSE06 single point, 4 runs (160 atoms): 372 to 573 s each on 16 vCPUs (AMD EPYC, Intel Xeon)."]}